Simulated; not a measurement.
{"formula": "Pt2Ag4Au5", "space_group": "C2/m", "property": "orbital make-up of the electronic states", "method": {"name": "r²SCAN, with Löwdin's projections of the states", "program": "our DFT code", "known_error": "In our tests on 61 crystals, our DFT code and VASP agreed within 0.05 eV on a centre and 1 point on a share nine times in ten, but another choice of orbitals often changes a share by 10 to 60% of itself, and typically moves a centre by 0.1 eV, or by 0.3 for an early metal's d and 0.7 for a metal's p."}, "notes": ["Our DFT code projects the states on free atoms' orbitals, made orthogonal by Löwdin's method, and our own script averages over energy, so counts and shares are approximate.", "A shell's centre is the mean energy of the middle 80% of its filled states, over all its element's atoms, and its marks are the means around their 10% and 90% points. Its count includes its share of the bonds, so a formally empty shell has one too.", "Energies are from the Fermi level, and states are counted down to −12 eV. A shell may have gaps between its marks, so its centre is a mean and needn't be a level. Weight in a distant band can pull a mark far out, and the centre too.", "Densities of states are of both spins, and are converged to about 5%, except beside narrow peaks and in dips. Those at the Fermi level are averaged over about 0.1 eV, so beside a steep edge they take in its tail.", "These states are calculated without spin–orbit coupling, which would split Au 5d and Pt 5d."], "caution": "Some of these results are doubtful; see the notes after them.", "values": {"filled_shells": {"Pt 5d": {"electrons_per_atom": 9.1, "centre_eV": -2.64, "lower_mark_eV": -5.4, "upper_mark_eV": -0.8}, "Ag 4d": {"electrons_per_atom": 9.9, "centre_eV": -4.62, "lower_mark_eV": -6.2, "upper_mark_eV": -2.8}, "Au 5d": {"electrons_per_atom": 9.8, "centre_eV": -4.33, "lower_mark_eV": -6.3, "upper_mark_eV": -2.3}}, "states_at_the_fermi_level_per_eV_per_atom": 0.33, "mean_states_per_eV_per_atom_in_ranges_from_the_fermi_level": {"−1.5 to 0 eV": 0.58, "−0.3 to 0 eV": 0.36, "0 to 0.3 eV": 0.32, "0 to 1.5 eV": 0.28}, "shares_at_the_fermi_level_percent": {"Pt 5d": 37, "Au 5d": 12, "Ag 4d": 5, "the rest": 46}, "states_at_the_fermi_level_per_eV_per_atom_of_its_element": {"Pt 5d": 0.66, "Ag 4d": 0.044, "Au 5d": 0.086}}, "structure": {"cell": {"a": 12.598, "b": 2.865, "c": 11.843, "beta": 119.52}, "sites": [["Pt", "4i", 0.2738, 0, 0.9146], ["Ag", "4i", 0.3633, 0, 0.5495], ["Ag", "4i", 0.4517, 0, 0.1819], ["Au", "2a", 0, 0, 0], ["Au", "4i", 0.0907, 0, 0.6346], ["Au", "4i", 0.1819, 0, 0.2669]], "relaxed_in": "r²SCAN", "starting_structure": "a calculated one from the Alexandria database"}, "ground_state": {"method": "r²SCAN", "program": "our DFT code", "energy_above_hull_meV_per_atom": 19, "magnetic_order": "none"}, "notes_on_the_results": {"notes": ["Within 1.5 eV of the Fermi level the density of states, per eV and atom and averaged over about 0.1 eV, is highest (0.92) at −1.25 eV. Within 1.5 eV of the Fermi level it is lowest (0.24) at +1.35 eV.", "The rest of the states lies in shells that aren't named, such as most elements' outer s, or in no orbital, as between the atoms. At the Fermi level it is so large that the named shells are a poor description. Most metals' empty p shells aren't projected on, so their neighbours' counts and shares take in part of that weight."]}, "run_times": {"this_property": ["Our DFT code, r²SCAN single point with density of states (11 atoms, 13×13×13 k-mesh, 24×24×24 k-mesh for the density of states): 4.8 min on 16 vCPUs (AMD EPYC)."]}}